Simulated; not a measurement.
{"material": "amorphous Hf₅₀Ba₂₄Si₁₈Zr₈ oxynitride with 22% N", "nominal_atomic_percent": {"Ba": 9.28, "Hf": 19.34, "N": 13.49, "O": 47.83, "Si": 6.96, "Zr": 3.09}, "how_its_cells_were_made": "The learned potential PET-MAD-S 1.6 cooled 6 melts of about 101 atoms (starting temperature 4400 to 4500 K) at 97 to 99 K/ps, with its pressure corrected to DFT's, to 45% of their starting temperature, and then to 300 K in a few ps. VASP, in r²SCAN+rVV10 without spin, then relaxed each glass's atoms and volume at 0 K. Springs kept the hot anions from pairing. So fast a quench leaves more disorder than a real glass has, and the composition may really crystallise or unmix.", "cell": "Number 3 of 6. One cell's values scatter about the glass's.", "atoms_in_the_cell": {"Ba": 9, "Hf": 18, "N": 12, "O": 47, "Si": 7, "Zr": 3}, "structure": {"method": "A learned potential's quench, last relaxed in r²SCAN+rVV10 by our DFT code.", "cubic_cell_side_angstrom": 11.093, "positions_angstrom": {"Ba": [[1.08, 4.13, 7.31], [9.47, 3.98, 11.03], [7.98, 9.46, 5.85], [4.1, 10.31, 10.81], [6.41, 6.34, 3.22], [4.56, 6.63, 7.74], [1.66, 0.24, 6.5], [7.2, 7.81, 10.02], [5.16, 2.48, 5.46]], "Hf": [[7.47, 0.71, 10.07], [4.28, 9.16, 4.77], [5.61, 2.05, 1.16], [0.55, 7.97, 5.19], [10.67, 10.39, 3.42], [7.21, 4.03, 8.34], [1.31, 8.45, 10.44], [3.93, 2.17, 8.87], [2.2, 5.62, 10.88], [8.79, 5.65, 6.25], [10.33, 6.69, 8.73], [9.99, 7.46, 1.37], [0.47, 0.23, 10.82], [0.1, 4.82, 3.39], [0.7, 2.04, 2.37], [9.16, 2.43, 5.43], [3.4, 0.35, 2.86], [6.93, 9.63, 2.04]], "N": [[3.46, 6.21, 1.77], [8.26, 2.38, 8.93], [1.15, 6.61, 9.25], [9.61, 0.21, 9.23], [0.05, 8.43, 3.08], [1.65, 10.04, 0.62], [7.62, 1.85, 0.85], [1.57, 6.33, 4.0], [0.89, 7.06, 0.82], [4.09, 3.25, 0.02], [4.6, 5.95, 10.44], [1.62, 4.14, 1.17]], "O": [[10.09, 3.17, 2.37], [0.47, 2.22, 0.16], [2.97, 2.37, 7.2], [1.52, 3.36, 3.69], [2.75, 5.71, 6.36], [2.55, 1.75, 1.46], [10.12, 4.36, 5.06], [5.68, 4.29, 1.56], [5.35, 9.46, 6.48], [9.49, 6.61, 10.59], [6.76, 4.44, 10.3], [10.54, 2.07, 7.18], [9.81, 5.77, 2.31], [10.49, 0.48, 1.59], [9.38, 8.56, 8.33], [8.48, 0.91, 6.61], [6.07, 9.08, 3.8], [6.83, 10.59, 8.42], [10.3, 9.21, 10.74], [10.3, 1.35, 4.14], [4.23, 7.13, 4.73], [7.79, 3.81, 6.29], [3.94, 4.67, 4.22], [4.94, 8.85, 8.93], [2.07, 3.84, 9.71], [10.55, 6.86, 6.53], [7.33, 6.04, 7.72], [8.04, 6.89, 5.03], [5.34, 3.46, 8.07], [7.69, 2.21, 4.05], [2.36, 1.32, 10.04], [7.27, 10.14, 0.1], [9.64, 4.92, 8.23], [4.28, 0.24, 8.12], [0.68, 9.86, 8.9], [1.4, 0.32, 3.42], [5.53, 8.08, 1.07], [5.28, 0.09, 1.84], [4.48, 2.27, 2.94], [3.17, 7.93, 10.94], [5.55, 1.32, 10.27], [3.91, 0.15, 4.75], [8.09, 8.03, 1.77], [8.52, 10.56, 3.05], [2.26, 8.83, 5.59], [3.37, 9.37, 2.88], [10.66, 9.76, 5.35]], "Si": [[3.08, 5.94, 4.82], [5.29, 4.53, 11.03], [10.12, 9.71, 9.16], [4.36, 7.07, 0.6], [5.35, 10.1, 7.98], [2.13, 2.77, 11.06], [9.28, 1.39, 8.01]], "Zr": [[2.02, 7.81, 2.34], [8.72, 1.54, 2.49], [3.38, 4.01, 2.35]]}}, "density": {"method": "The volume that VASP's r²SCAN+rVV10 gave after the learned potential's quench.", "known_error": "It was 4% from the measured density (root mean square) in 45 oxide glasses and dense films.", "g_per_cm3": 7.1}, "thermal_conductivity": {"method": "Calculated by the harmonic theory of Allen and Feldman, in r²SCAN+rVV10 without spin, by our plane-wave PAW DFT code. That relaxed the cell's atoms again at its volume, to 0.003 eV/Å, and found its force constants by perturbation theory, at 500 eV and Γ. They were interpolated to 4×4×4 wavevectors, with the long-ranged forces of the Born charges. A mode's diffusivity sums its couplings to the others by the heat flux, and we gave that sum's delta function a Gaussian's standard deviation of 1.1 meV, which is four spacings of the lower half of the modes. The modes have Bose–Einstein statistics, and the structure is frozen at every temperature. Anharmonicity, the long free paths of sound waves, any electrons' heat and a film's interfaces are left out.", "known_error": "It usually reads low, and it failed its check on films. For about 55 bulk oxide glasses at room temperature, it gave a median 0.8 of the measured value, and 0.65 to 1.1 for eight in ten. About a quarter of those were measured as diffusivities, which we multiplied by our own heat capacities. For 19 oxide and nitride films the median was 0.8 too, but that range was 0.5 to 1.6, and it predicted the changes between one laboratory's films no better than assuming none. In–Zn and In–Ga–Zn oxides read 0.45 to 0.75, and no oxide of Hf or Zr could be checked. Other temperatures are nearly unchecked, and the cold values can be much lower still, as Si₃N₄'s was at 100 K.", "at_300_k_w_per_m_k": 0.586, "along_x_y_and_z_at_300_k_w_per_m_k": [0.568, 0.662, 0.529], "by_temperature_w_per_m_k": {"100 K": 0.311, "150 K": 0.412, "200 K": 0.489, "250 K": 0.545, "300 K": 0.586, "400 K": 0.638, "500 K": 0.667, "600 K": 0.685}}, "dielectric_response": {"method": "Perturbation theory in r²SCAN+rVV10 by our DFT code, on a shifted 2×2×2 mesh, with the ions' part from the harmonic modes at Γ. One soft mode can dominate that part in a cell.", "known_error": "These weren't themselves checked against measurements. In 356 oxide cells both constants were a median 2% above those of a method in VASP, whose static constant erred by about 25% against measured oxides. That one was 1.6 to 1.8 times too high for five of nine films with much La or Zr, and only 0.4 to 0.6 of the four highest measured constants, those of Nb₂O₅, SrTa₂O₆, LaLuO₃ and a bismuth borate.", "electronic_dielectric_constant": 4.19, "static_dielectric_constant": 18.1, "mean_born_charges_e": {"Ba": 2.83, "Hf": 4.67, "N": -2.77, "O": -2.38, "Si": 3.19, "Zr": 4.42}}, "run_times": ["r²SCAN+rVV10 relaxation, perturbation theory with a field and Allen–Feldman sums in our DFT code (96 atoms): 687 s on 16 vCPUs (AMD EPYC)."]}